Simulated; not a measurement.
{"formula": "BaPd(PO4)2", "space_group": "C2/m", "property": "point defect", "of": {"defect": "interstitial H"}, "method": {"name": "r²SCAN supercell at one k-point, searched from several starting structures in PBEsol, corrected for its size, and set against HSE06's band edges", "program": "VASP 6.6.1, with our DFT code for the band edges and the permittivity, and pydefect 0.10.1 for the correction"}, "notes": ["Charges from +1 to −1 were calculated, in a supercell of 96 atoms whose images lie 10.6 Å apart. There, at one mean-value k-point, away from Γ, VASP relaxed twelve defect structures with PBEsol, and then, with r²SCAN, the best at each charge that the defect held. A relaxation stops, often at its first step in the second functional, once it is predicted to gain under 4 meV more in the first or 8 meV in the second, and that gain is counted. One that runs out of steps may have up to 50 meV left. The size correction (after Kumagai and Oba) uses a static permittivity of 7.2 to 12.8 by axis.", "Only its likeliest places were calculated, so a lower one may have been missed. Only the nearest neighbours are listed, so longer bonds may be left out. In such a compound of Pd, HSE06's gap may be too wide as well as too narrow, and the levels' depths err with it. The edges' error also passes into the formation energies of charged states, and of those with a shallow or localised carrier.", "The remaining notes are on the crystal's structure and ground state.", "In our tests on compounds of Rh, Ir, Pd, Pt or Au with oxygen or a halogen, the gap in r²SCAN was typically 30 to 50% narrower than HSE06's, which may itself be too wide."], "values": {"host_band_gap_eV": 2.6, "stable_charges": [1, 0], "further_charges_may_be_stable": true, "transition_levels": [{"charges": "+1/0", "above_valence_band_eV": 1.51, "below_conduction_band_eV": 1.09, "kind": "electron localised at the defect"}], "formation_energy_with_fermi_level_at_valence_band_top_eV": {"+1": -0.96, "0": 0.55}, "formation_energy_with_fermi_level_in_mid_gap_eV": 0.34, "growth_for_these_energies": {"chemical_potentials_from_elements_at_0_K_eV": {"H": -1.65}, "in_equilibrium_with": ["solid BaPdP₂O₇ from the Materials Project", "solid PdO₂ (structure by analogy)", "solid Ba(H₂PO₄)₂ from the Materials Project"]}, "unpaired_electrons": {"+1": 0, "0": 1}, "capture_of_a_carrier": {"charge_before": 0, "captures": "hole", "zero_phonon_line_eV": 1.51, "relaxation_energy_eV": 0.65, "mean_phonon_energy_meV": 87, "huang_rhys_factor": 7.4, "classical_barrier_to_nonradiative_capture_eV": 0.29, "emission_peak_if_radiative_eV": 0.87, "emission_width_at_300_K_eV": 0.58}}, "structure": {"cell": {"a": 7.972, "b": 5.216, "c": 7.779, "beta": 95.59}, "sites": [["Ba", "2a", 0, 0, 0], ["Pd", "2c", 0, 0, 0.5], ["P", "4i", 0.3747, 0, 0.6963], ["O", "4i", 0.2471, 0, 0.5371], ["O", "4i", 0.3152, 0, 0.8753], ["O", "8j", 0.0098, 0.2577, 0.3118]], "relaxed_in": "r²SCAN", "starting_structure": "a calculated one from the Open Quantum Materials Database"}, "ground_state": {"method": "r²SCAN", "program": "our DFT code", "energy_above_hull_meV_per_atom": 2, "magnetic_order": "none"}, "notes_on_the_results": {"notes": ["Aligned by the mean electrostatic potential, HSE06's valence-band top lies 1.03 eV below r²SCAN's, and its conduction-band bottom 0.32 eV above r²SCAN's, whose gap is 1.25 eV with the supercell's settings. Unless it is said below, a deep level stays put while those edges move, so its depth changes by that edge's shift.", "At the level (+1/0) the electron is localised on a single Pd (one with 6 O neighbours). Its energy is taken from the orbital that it fills, in the distorted cell with that orbital empty, since r²SCAN would spread it out, and moves with the conduction-band bottom from r²SCAN to HSE06. It isn't known whether the defect can turn negative, since no starting structure put a second electron into the first one's distortion.", "At a charge of +1, it has 2 O at 1.19 Å. At a charge of 0 the defect has the localised electron. 53% of its orbital is on one Pd, with 27% in all on three O nearby. The Pd's 6 bonds to O, of 1.94 to 2.04 Å, change by between −0.01 and +0.13 Å.", "By these energies the crystal can't form from O₂ at 1000 K and 1 bar (−1.10 eV for O), so the growth that needs the least of that gas is taken, whether or not it is the best. From H₂ gas at 1000 K and 1 bar, whatever else that would form, H⁺ costs −1.90 eV with the Fermi level at the valence-band top.", "At a charge of 0 the defect can capture a hole from the valence-band top, which frees 1.51 eV. The atoms then move, by 1.9 amu^½ Å in mass-weighted distance, and give 0.65 eV to phonons, so the emission peaks at 0.87 eV. Of that relaxation, 0.20 eV is the correction for the cell's size, mostly for the ions' polarisation beyond it. The motion and its forces are only those within the cell. By the forces that set off that motion, the phonons' mean energy is 87 meV, and so the Huang–Rhys factor is 7.4. That makes the band 0.56 eV wide at half its height in the cold, and 0.58 eV at 300 K. The two states' parabolas cross 0.29 eV up, which is the classical barrier to capture without light. Any error in HSE06's gap passes into these energies. Stiff modes rule the phonons' mean energy, so the Huang–Rhys factor is a lower bound. In our tests in GaN, this method's emission peaks were 0.15 to 0.9 eV too low.", "By this method an electron also traps itself in the perfect crystal, by 0.48 eV, so no more than the rest of its depth binds it to the defect.", "Steam and hydrogen's other gaseous compounds are counted only as solids at 0 K, so in a crystal that hydrogen reduces easily the true formation energy is higher. With the Fermi level less than 0.96 eV above the valence-band top its energy is below zero, so it would form until it had pushed the Fermi level back."], "on_the_method": {"known_error": "This sort of defect wasn't checked systematically, but donors' levels deeper than 0.1 eV were 0.4 eV from measured ones on average, and anion vacancies' 0.6 eV; formation energies were 0.5 eV off for Schottky and Frenkel pairs, nearly all in halides, and a like calculation of neutral oxygen vacancies was 0.8 eV off."}}, "run_times": {"this_property": ["Our DFT code, r²SCAN single point (12 atoms, 64 k-points): 9 s on 4 vCPUs (Intel Xeon).", "Our DFT code, HSE06 single point with band energies (12 atoms, 108 k-points, bands at 9 k-points): 4.3 min on 16 vCPUs (Intel Xeon).", "Our DFT code, r²SCAN single point with band energies (12 atoms, 108 k-points, bands at 4 k-points): 15 s on 4 vCPUs (Intel Xeon).", "Our DFT code, r²SCAN DFPT Γ-point phonons, permittivity and Born charges with their ground state (12 atoms, 96 k-points, further k-points of its own for the field's response): 31 s on 16 vCPUs (Intel Xeon).", "pydefect, finite-size charge corrections, 19 runs: 2 to 4 s each on 4 vCPUs, summing to 51 s.", "Its runs, timed or not, include those on the perfect crystal, and any on an element, but not those behind its hull of competing phases."]}}